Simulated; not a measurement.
{"formula": "Ca2Ni3PtSi4", "space_group": "P-4m2", "property": "relaxed structure and formation energy", "method": {"name": "r²SCAN", "program": "dft", "known_error": "On alloys and other crystals with few anions or none in our tests, it missed measured formation enthalpies by 0.05 eV per atom and volumes by 1.5% on average. Its competing phases and elements may have used any of our builds. Put on one zero, their energies agreed within 0.13 meV per atom in nine of ten, but about one magnetic run in fifty ended in another state."}, "notes": ["A learned potential took the relaxation's first steps, and DFT finished it. No distortion of lower symmetry was looked for, except any that an order of spins or orbitals brings, so the crystal may be unstable against one.", "The values with spin–orbit coupling rest on a further run, with no atom moved. All the others leave it out.", "The hull is built from a list of measured and predicted phases of these elements, in the same method. Most of those were relaxed by a learned potential and then loosely by DFT, which in a few left the potential's cell as it was.", "In our tests the cohesive energies of 22 transition metals missed by 0.4 eV per atom on average, and a compound carries its elements' errors in proportion.", "The states at the Fermi level are averaged over about 0.1 eV.", "A label such as Ni1 counts that element's sites, in the structure's order.", "The formation energy is relative to fcc Ca, ferromagnetic fcc Ni, fcc Pt and diamond Si.", "Our list of phases has no other structure of this formula, so none was compared."], "values": {"formation_energy_eV_per_atom": -0.732, "energy_above_hull_meV_per_atom": 12, "cohesive_energy_eV_per_atom": 4.98, "band_gap_eV": 0.0, "states_at_fermi_level_per_eV_per_atom": 0.47, "unenhanced_sommerfeld_coefficient_mJ_per_K2_per_mol_of_atoms": 1.1, "density_g_per_cm3": 6.07, "volume_Å3_per_atom": 15.42, "magnetic_order": "none", "formation_energy_with_spin_orbit_eV_per_atom": -0.729, "band_gap_with_spin_orbit_eV": 0.0, "states_at_fermi_level_with_spin_orbit_per_eV_per_atom": 0.47, "dimensions_of_bonding": 3, "is_polar": false, "nearest_neighbours_Å": {"Ni–Si": 2.32, "Pt–Si": 2.4, "Ca–Ni": 3.04}, "neighbours": {"Ca": "6 Ni (4 at 3.04 and 2 at 3.21 Å), 8 Si (4 at 3.05 and 4 at 3.08 Å) and 2 Pt at 3.21 Å", "Ni1": "4 Si at 2.40 Å, 4 Pt at 2.81 Å and 4 Ca at 3.21 Å", "Ni2": "5 Si (1 at 2.32 and 4 at 2.33 Å) and 4 Ca at 3.04 Å", "Pt": "4 Si at 2.40 Å, 4 Ni at 2.81 Å and 4 Ca at 3.21 Å", "Si1 and Si2": "4 Ni at 2.33 Å, 4 Si at 2.81 Å and 4 Ca at 3.08 Å [distorted cuboctahedron]", "Si3": "3 Ni (1 at 2.32 and 2 at 2.40 Å), 2 Pt at 2.40 Å and 4 Ca at 3.05 Å"}, "shortest_distances_of_other_pairs_Å": {"Ni–Ni": 3.71, "Ca–Ca": 3.97, "Pt–Pt": 3.97}, "lowest_mixture_of_other_formulas": [{"formula": "CaNi2Si2", "space_group": "I4/mmm", "share_of_atoms": 0.667, "formation_energy_eV_per_atom": -0.653, "structure_is_from": "the Materials Project"}, {"formula": "Ca2NiPt3Si4", "space_group": "P-4m2", "share_of_atoms": 0.333, "formation_energy_eV_per_atom": -0.925, "structure_is_from": "Alexandria"}], "energy_above_that_mixture_meV_per_atom": 12}, "structure": {"cell": {"a": 3.973, "c": 9.766}, "sites": [["Ca", "2g", 0, 0.5, 0.2583], ["Ni", "1a", 0, 0, 0], ["Ni", "2g", 0, 0.5, 0.624], ["Pt", "1b", 0.5, 0.5, 0], ["Si", "1c", 0.5, 0.5, 0.5], ["Si", "1d", 0, 0, 0.5], ["Si", "2g", 0, 0.5, 0.8621]], "relaxed_in": "r²SCAN", "before_relaxation": {"source": "a calculated one from the Alexandria database", "space_group": "P-4m2", "cell": {"a": 3.988, "c": 9.903}, "sites": [["Ca", "2g", 0, 0.5, 0.2585], ["Ni", "1a", 0, 0, 0], ["Ni", "2g", 0, 0.5, 0.625], ["Pt", "1b", 0.5, 0.5, 0], ["Si", "1c", 0.5, 0.5, 0.5], ["Si", "1d", 0, 0, 0.5], ["Si", "2g", 0, 0.5, 0.862]]}}, "notes_on_the_results": {"notes": ["No lower state came from starting with parallel or opposed spins. The first, coarse run had moments, which died in the relaxation."]}, "run_times": {"relaxation_and_ground_state": ["The learned potential PET-OMat, first guess at the structure, which DFT may not use (10 atoms): 10 s on 4 vCPUs (AMD EPYC).", "r²SCAN single point, 9 runs: from 12 s (10 atoms, 200 k-points, light settings) to 56 s (20 atoms, 100 k-points, spin-polarised, light settings) on 4 vCPUs (AMD EPYC), summing to 4.2 min.", "r²SCAN single point (20 atoms, 128 k-points, spin-polarised, light settings): 27 s on 16 vCPUs (AMD EPYC).", "r²SCAN relaxation, 3 runs (10 atoms): from 14 s (588 k-points, 4 steps) to 23 s (256 k-points, spin-polarised, 5 steps) on 16 vCPUs (AMD EPYC), summing to 56 s.", "r²SCAN single point with band energies (10 atoms, 294 k-points, bands at 156 k-points): 13 s on 16 vCPUs (AMD EPYC).", "r²SCAN single point with density of states (10 atoms, 150 k-points, 1,200-point k-mesh for the density of states): 25 s on 4 vCPUs (AMD EPYC).", "r²SCAN+SOC single point with density of states (10 atoms, 150 k-points, 1,200-point k-mesh for the density of states): 34 s on 16 vCPUs (AMD EPYC).", "Together these used 54 vCPU-minutes."]}}